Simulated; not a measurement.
{"formula": "Dy3CoAlS7", "space_group": "P6_3", "property": "surface energy and band edges", "of": {"face": "(1 0 -1 1)", "terminations": ["0.5 S (out of 2 S), with S at 0.16 Å beneath it as cut", "1.5 S (out of 2 S), with Dy at 0.40 Å beneath it as cut"]}, "method": {"name": "r²SCAN on a slab", "program": "our DFT code"}, "notes": ["The cut shares one plane's atoms unevenly between the two sides, and a face that ends in a whole plane can have very different values.", "The cut breaks 10.6 Dy–S (2.74 to 3.00 Å), 3.0 Co–S (2.43 to 2.55 Å) and 1.0 Al–S (2.23 Å) bonds per nm², for the two new faces together.", "The slab's two sides differ, so its energy and stress are their means, and any pair of numbers is in the order of the terminations.", "The slab is bare and stoichiometric. A learned potential (PET-OMat) chose its cut and starting positions, from which r²SCAN relaxed it, with its middle held.", "The remaining notes are on the crystal's structure and ground state.", "Dy is calculated as trivalent, with its 4f electrons held in the core, so their moment and levels are left out. Its PAW file is pslibrary's, regenerated with an added f projector that was set by agreement with VASP.", "r²SCAN can choose the wrong magnetic order, or give one to a crystal that really has none."], "caution": "Some of these results are doubtful; see the notes after them.", "values": {"mean_surface_energy_J_per_m2": null, "ionisation_energy_eV": null, "electron_affinity_eV": null}, "structure": {"cell": {"a": 9.568, "c": 6.14}, "sites": [["Dy", "6c", 0.1558, 0.3776, 0], ["Co", "2a", 0, 0, 0.3279], ["Al", "2b", "1/3", "2/3", 0.4256], ["S", "2b", "1/3", "2/3", 0.7885], ["S", "6c", 0.0902, 0.5683, 0.2709], ["S", "6c", 0.1026, 0.2358, 0.5924]], "relaxed_in": "r²SCAN", "starting_structure": "a calculated one from the Materials Project", "slab": {"atoms": 240, "thickness_A": 24.7, "surface_cell": {"a": 11.36, "b": 17.68, "gamma": 79.2}}}, "ground_state": {"method": "r²SCAN", "program": "our DFT code", "energy_above_hull_meV_per_atom": 27, "magnetic_order_without_4f_moments": "antiferromagnetic", "kind_of_order_is_decided_in_this_method": false}, "notes_on_the_results": {"notes": ["More than 3.5 Å below the face, neighbouring atoms move 0.5 Å against each other as the slab relaxes, so it may no longer be a piece of this crystal. So its figures are unreliable, and none is given as a value.", "The remaining notes are on the crystal's structure and ground state.", "In its magnetic order, a distortion shifts atoms by up to 0.02 Å, which is averaged out in the structure that is given.", "Without a U, the gap in r²SCAN of a compound with moments on an open d shell can be several times too narrow."], "on_the_method": {"known_error": "None applies, since it gives no value."}}, "run_times": {"this_property": ["The learned potential PET-OMat, first guess at the structure, which DFT may not use (48 atoms): 8 s on 4 vCPUs (AMD EPYC).", "The learned potential PET-OMat, screening and relaxations of candidate slabs, 5 runs: from 8 s (at most 96 atoms) to 7.1 min (at most 96 atoms, 7 faces) on 16 vCPUs (AMD EPYC), summing to 19 min.", "Our DFT code, r²SCAN relaxation in a fixed cell, 6 runs (spin-polarised, cell with vacuum): from 2.0 min (48 atoms, 12 k-points, 6 steps) to 16 min (144 atoms, 4 k-points, 11 steps) on 16 vCPUs (AMD EPYC), summing to 50 min.", "Our DFT code, r²SCAN relaxation in a fixed cell (240 atoms, 4 k-points, spin-polarised, cell with vacuum, 8 steps): 22 min on 32 vCPUs (AMD EPYC).", "Our DFT code, r²SCAN single point, 14 runs (spin-polarised): from 34 s (48 atoms, 6 k-points, cell with vacuum) to 13 min (96 atoms, 15 k-points, cell with vacuum) on 16 vCPUs (AMD EPYC), summing to 66 min.", "Our DFT code, r²SCAN single point, 7 runs (spin-polarised): from 11 min (48 atoms, 280 k-points) to 2.7 h (240 atoms, 20 k-points, cell with vacuum) on 32 vCPUs, summing to 5.9 h.", "Our DFT code, r²SCAN single point with band energies, 4 runs (spin-polarised): from 28 s (48 atoms, 8 k-points, bands at 1 k-point) to 15 min (96 atoms, 15 k-points, bands at 17 k-points, cell with vacuum) on 16 vCPUs (AMD EPYC), summing to 23 min.", "Our DFT code, r²SCAN single point with band energies (240 atoms, 6 k-points, bands at 14 k-points, spin-polarised, cell with vacuum): 46 min on 32 vCPUs (Intel Xeon).", "Our DFT code, HSE06 single point with band energies (48 atoms, 8 k-points, bands at 3 k-points, spin-polarised): 73 min on 32 vCPUs (AMD EPYC).", "Our DFT code, HSE06 single point, unfinished (48 atoms, 6 k-points, spin-polarised, cell with vacuum): 7.1 h on 16 vCPUs (AMD EPYC).", "Our DFT code, HSE06 single point (48 atoms, 6 k-points, spin-polarised, cell with vacuum): 6.5 h on 16 vCPUs (Intel Xeon).", "Together these used 524 vCPU-hours.", "These runs were for 6 cuts of its faces together."]}}